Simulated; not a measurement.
{"formula": "KMnCl2F", "space_group": "P4/mmm", "property": "relaxed structure and formation energy", "method": {"name": "r²SCAN+U (U = 1.7 eV on Mn)", "program": "dft", "known_error": "On oxides and halides with a U in our tests, it missed measured formation enthalpies by 0.03 eV per atom and volumes by 1% on average. Its competing phases and elements may have used any of our builds. Put on one zero, their energies agreed within 0.13 meV per atom in nine of ten, but about one magnetic run in fifty ended in another state."}, "notes": ["A learned potential took the relaxation's first steps, and DFT finished it. No distortion of lower symmetry was looked for, except any that an order of spins or orbitals brings, so the crystal may be unstable against one.", "The hull is built from a list of measured and predicted phases of these elements, in the same method. Most of those were relaxed by a learned potential and then loosely by DFT, which in a few left the potential's cell as it was.", "The energies of the metals with a U, and of O₂, F₂ and Cl₂, each have a shift that is fitted to measured formation enthalpies.", "In our tests on fluorides of Cr and Co, the method favoured the metal's higher valence by about 0.2 eV per metal atom, which bears on the energy above the hull.", "The formation energy is relative to bcc K, Mn's fitted energy, Cl₂'s fitted energy and F₂'s fitted energy.", "Our list of phases has no other structure of this formula, so none was compared.", "Its gap is called direct or indirect in the zone of the magnetic cell, which is twice as large as the crystal's primitive cell and folds its bands.", "In our tests on five chlorides and bromides, the gap in r²SCAN with a U was up to 1.5 eV too narrow. We have tested no fluoride, whose gap may be several eV too narrow.", "r²SCAN+U can choose the wrong magnetic order, or give one to a crystal that really has none."], "structure": {"cell": {"a": 5.158, "c": 4.075}, "sites": [["K", "1a", 0, 0, 0], ["Mn", "1d", 0.5, 0.5, 0.5], ["Cl", "2e", 0, 0.5, 0.5], ["F", "1c", 0.5, 0.5, 0]], "relaxed_in": "r²SCAN+U (U = 1.7 eV on Mn)", "before_relaxation": {"source": "a calculated one, made by putting other elements into a structure from the Materials Project or the Crystallography Open Database and relaxing it with the learned potential PET-OMat", "space_group": "P4/mmm", "cell": {"a": 5.222, "c": 4.134}, "sites": [["K", "1a", 0, 0, 0], ["Mn", "1d", 0.5, 0.5, 0.5], ["Cl", "2e", 0, 0.5, 0.5], ["F", "1c", 0.5, 0.5, 0]]}}, "values": {"formation_energy_eV_per_atom": -2.279, "energy_above_hull_meV_per_atom": 11, "band_gap_eV": 4.65, "gap_is_direct": false, "least_direct_gap_eV": 4.81, "density_g_per_cm3": 2.82, "volume_Å3_per_atom": 21.68, "magnetic_order": "antiferromagnetic", "kind_of_order_is_decided_in_this_method": true, "net_moment_μB_per_formula_unit": 0.0, "dimensions_of_bonding": 3, "is_polar": false, "nearest_neighbours_Å": {"Mn–F": 2.04, "Mn–Cl": 2.58, "K–Cl": 3.29}, "neighbours": {"K": "8 Cl at 3.29 Å [KCl₈ cube]", "Mn": "2 F at 2.04 Å (180° apart) and 4 Cl at 2.58 Å [MnF₂Cl₄ octahedron]", "Cl": "2 Mn at 2.58 Å (180° apart) and 4 K at 3.29 Å", "F": "2 Mn at 2.04 Å (180° apart)"}, "shortest_distances_of_other_pairs_Å": {"K–F": 3.65}, "lowest_mixture_of_other_formulas": [{"formula": "KMnCl3", "space_group": "Pnma", "share_of_atoms": 0.5, "formation_energy_eV_per_atom": -1.909, "structure_is_from": "the Materials Project"}, {"formula": "K2MnCl2F2", "space_group": "I4/mmm", "share_of_atoms": 0.35, "formation_energy_eV_per_atom": -2.55, "structure_is_from": "Alexandria"}, {"formula": "MnF2", "space_group": "P4_2/mnm", "share_of_atoms": 0.15, "formation_energy_eV_per_atom": -2.953, "structure_is_from": "the Materials Project"}], "energy_above_that_mixture_meV_per_atom": 11}, "notes_on_the_results": {"notes": ["Through its 4 Cl and 2 F, Mn shares corners with 6 Mn (Mn–F/Cl–Mn 180°). That count leaves out K.", "The relaxed crystal is itself among the listed phases, one from Alexandria.", "Occupations of the d shells' natural orbitals, out of 1 for each spin, with U = 1.7 eV on Mn: Mn, majority 1.00 × 3, 0.99, 0.98 and minority 0.09, 0.08, 0.03 × 2, 0.02."]}, "run_times": {"relaxation_and_ground_state": ["r²SCAN+U single point, 12 runs (spin-polarised): from 4 s (5 atoms, 48 k-points, light settings) to 16 s (5 atoms, 350 k-points) on 4 vCPUs, summing to 97 s.", "r²SCAN+U relaxation (5 atoms, 96 k-points, spin-polarised, 4 steps): 12 s on 4 vCPUs (AMD EPYC).", "r²SCAN+U single point with band energies (10 atoms, 192 k-points, bands at 37 k-points, spin-polarised): 9 s on 16 vCPUs (Intel Xeon).", "r²SCAN+U single point with band energies (10 atoms, 192 k-points, bands at 8 k-points, spin-polarised): 9 s on 4 vCPUs (Intel Xeon).", "Together these used 10 vCPU-minutes."]}}